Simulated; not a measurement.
{"material": "In(101) on NiSi₂(111) (fluorite structure)", "family": "metal films on silicides and a germanide", "design": {"metal": "In(101)", "substrate": "NiSi2(111)"}, "interface": "In(101) on NiSi₂(111) (fluorite structure)", "metal_structure": "body-centred tetragonal", "model": "A clean film on a clean face, at 0 K. It is strained to a common cell with at least six of its atoms to a layer, and never to a smaller one or a multiple of that, even where the two lattices match, so it usually meets the face at many different sites. The work of adhesion is the work to part them, or twice the metal's surface energy if that is less. The contact angle follows from it by the Young–Dupré equation.", "method": "r²SCAN+rVV10 with PAW at 450 eV, in the DFT code. The learned potential PET-MAD searched for the face's reconstruction and the film's placing, and DFT relaxed the lowest that it found, with the ceramic's lower half held and the film's outer layers rigid. There is no dipole correction. Each material's crystal and surface energy, and an insulator's band edges, were calculated once beforehand, and aren't among this design's timed runs.", "check_against_measurements": {"summary": "No measurement of wetting was found for these crystals, so the values are unchecked. On insulating oxides and halides, the same method's changes were 0.73 J/m² off, against 0.84 for predicting none.", "properties": {}}, "caution": "Some of these results are doubtful; see the notes after them.", "work_of_adhesion_J_per_m2": 1.03, "work_to_part_J_per_m2": 1.38, "work_to_part_before_sides_relax_J_per_m2": 1.61, "work_to_part_by_PET_MAD_J_per_m2": 1.11, "given_back_as_sides_relax_J_per_m2": {"film": 0.21, "ceramic": 0.02}, "contact_angle_degrees": 0, "metal_surface_energy_J_per_m2": 0.52, "ceramic_surface_energy_mean_of_both_faces_J_per_m2": 1.33, "first_layer_above_highest_ceramic_atom_angstrom": 2.29, "first_layer_to_nearest_ceramic_atom": {"In–Si": {"least_angstrom": 2.73, "mean_angstrom": 2.85, "film_atoms": 9, "film_atoms_near_the_least": 9, "near_means_within_angstrom": 0.35}, "In–Ni": {"least_angstrom": 2.82, "mean_angstrom": 3.25, "film_atoms": 9, "film_atoms_near_the_least": 6, "near_means_within_angstrom": 0.35}}, "in_the_top_angstrom_of_a_cell_of_the_bare_face": "1 Si and 1 Ni", "area_angstrom2": 87.6, "film_principal_strains": [0.0385, -0.0132], "angle_as_laid_between_film_shortest_in_plane_bond_and_face_shortest_repeat_degrees": 19.1, "k_mesh": [3, 3, 1], "crystals": ["NiSi₂ is indexed in Fm-3m, with a = 5.376 Å, as DFT relaxed it. It started from the Crystallography Open Database's entry 1537763, which PET-MAD relaxed first."], "structure_relaxed_by_PET_MAD": {"cell_angstrom": [[-9.504, 3.292, 0.0], [-7.603, -6.584, 0.0], [0.0, 0.0, 29.275]], "elements": ["Si", "Si", "Si", "Si", "Si", "Si", "Si", "Ni", "Ni", "Ni", "Ni", "Ni", "Ni", "Ni", "Si", "Si", "Si", "Si", "Si", "Si", "Si", "Si", "Si", "Si", "Si", "Si", "Si", "Si", "Ni", "Ni", "Ni", "Ni", "Ni", "Ni", "Ni", "Si", "Si", "Si", "Si", "Si", "Si", "Si", "Si", "Si", "Si", "Si", "Si", "Si", "Si", "Ni", "Ni", "Ni", "Ni", "Ni", "Ni", "Ni", "Si", "Si", "Si", "Si", "Si", "Si", "Si", "In", "In", "In", "In", "In", "In", "In", "In", "In", "In", "In", "In", "In", "In", "In", "In", "In", "In", "In", "In", "In", "In", "In", "In", "In", "In", "In", "In", "In", "In", "In", "In", "In", "In", "In", "In"], "positions_angstrom": [[-9.514, -1.103, 5.5], [-7.613, 2.19, 5.5], [-5.712, -1.102, 5.5], [-11.415, -4.395, 5.5], [-1.911, -1.102, 5.5], [-7.613, -4.395, 5.5], [-13.316, -1.103, 5.5], [-11.411, -2.198, 6.205], [-9.51, 1.094, 6.205], [-7.61, -2.198, 6.205], [-5.709, 1.094, 6.205], [-3.808, -2.198, 6.205], [-9.51, -5.49, 6.205], [-15.213, -2.198, 6.205], [-13.312, -3.295, 6.907], [-11.411, -0.003, 6.907], [-9.51, -3.295, 6.907], [-7.609, -0.003, 6.907], [-5.708, -3.295, 6.907], [-3.808, -0.003, 6.907], [-0.006, -0.003, 6.907], [-11.407, -2.196, 8.491], [-9.506, 1.096, 8.491], [-7.606, -2.196, 8.491], [-5.705, 1.096, 8.491], [-3.804, -2.196, 8.491], [-9.506, -5.489, 8.491], [-15.209, -2.196, 8.491], [-13.306, -3.292, 9.264], [-11.405, -0.0, 9.264], [-9.504, -3.292, 9.264], [-7.603, -0.0, 9.264], [-5.702, -3.292, 9.264], [-3.802, -0.0, 9.264], [0.0, 0.0, 9.264], [-9.504, -1.1, 9.999], [-7.602, 2.194, 10.028], [-5.706, -1.098, 10.029], [-11.404, -4.389, 10.028], [-1.901, -1.101, 10.028], [-7.605, -4.393, 10.032], [-13.309, -1.097, 10.028], [-13.289, -3.282, 11.62], [-11.41, -0.006, 11.62], [-9.499, -3.297, 11.624], [-7.605, 0.001, 11.62], [-5.723, -3.283, 11.626], [-3.801, -0.003, 11.606], [0.004, -0.018, 11.622], [-9.506, -1.103, 12.253], [-7.588, 2.2, 12.331], [-5.709, -1.087, 12.338], [-11.396, -4.393, 12.332], [-1.906, -1.107, 12.334], [-7.606, -4.408, 12.338], [-13.325, -1.092, 12.33], [-11.392, -2.17, 13.129], [-9.49, 1.068, 13.115], [-7.636, -2.19, 13.142], [-5.697, 1.111, 13.137], [-3.811, -2.199, 13.127], [-9.501, -5.504, 13.14], [-15.206, -2.2, 13.15], [-16.97, -5.999, 15.768], [-14.761, -4.142, 15.19], [-11.062, -1.837, 15.813], [-12.973, -7.469, 15.162], [-11.378, -4.698, 15.137], [-7.982, -2.084, 15.861], [-19.305, -4.262, 15.185], [-17.123, -1.638, 15.194], [-13.784, -0.809, 15.222], [-14.264, -3.807, 18.272], [-11.943, -1.547, 18.594], [-16.937, -5.802, 18.645], [-11.182, -4.909, 18.291], [-8.788, -2.741, 18.612], [-13.794, -7.079, 18.326], [-17.431, -2.58, 18.2], [-14.951, -0.447, 18.236], [-20.088, -4.799, 18.327], [-16.493, -4.111, 21.076], [-13.959, -1.917, 21.076], [-19.027, -6.306, 21.076], [-13.325, -5.209, 21.076], [-10.791, -3.014, 21.076], [-15.859, -7.404, 21.076], [-19.661, -3.014, 21.076], [-17.127, -0.819, 21.076], [-22.195, -5.209, 21.076], [-15.041, -5.539, 23.775], [-12.507, -3.344, 23.775], [-9.972, -1.15, 23.775], [-11.873, -6.637, 23.775], [-9.339, -4.442, 23.775], [-6.804, -2.247, 23.775], [-18.209, -4.442, 23.775], [-15.675, -2.247, 23.775], [-13.14, -0.052, 23.775]]}, "structure_relaxed_by_DFT": {"cell_angstrom": [[-9.504, 3.292, 0.0], [-7.603, -6.584, 0.0], [0.0, 0.0, 29.275]], "elements": ["Si", "Si", "Si", "Si", "Si", "Si", "Si", "Ni", "Ni", "Ni", "Ni", "Ni", "Ni", "Ni", "Si", "Si", "Si", "Si", "Si", "Si", "Si", "Si", "Si", "Si", "Si", "Si", "Si", "Si", "Ni", "Ni", "Ni", "Ni", "Ni", "Ni", "Ni", "Si", "Si", "Si", "Si", "Si", "Si", "Si", "Si", "Si", "Si", "Si", "Si", "Si", "Si", "Ni", "Ni", "Ni", "Ni", "Ni", "Ni", "Ni", "Si", "Si", "Si", "Si", "Si", "Si", "Si", "In", "In", "In", "In", "In", "In", "In", "In", "In", "In", "In", "In", "In", "In", "In", "In", "In", "In", "In", "In", "In", "In", "In", "In", "In", "In", "In", "In", "In", "In", "In", "In", "In", "In", "In", "In"], "positions_angstrom": [[-9.514, -1.103, 5.5], [-7.613, 2.19, 5.5], [-5.712, -1.102, 5.5], [-11.415, -4.395, 5.5], [-1.911, -1.102, 5.5], [-7.613, -4.395, 5.5], [-13.316, -1.103, 5.5], [-11.411, -2.198, 6.205], [-9.51, 1.094, 6.205], [-7.61, -2.198, 6.205], [-5.709, 1.094, 6.205], [-3.808, -2.198, 6.205], [-9.51, -5.49, 6.205], [-15.213, -2.198, 6.205], [-13.312, -3.295, 6.907], [-11.411, -0.003, 6.907], [-9.51, -3.295, 6.907], [-7.609, -0.003, 6.907], [-5.708, -3.295, 6.907], [-3.808, -0.003, 6.907], [-0.006, -0.003, 6.907], [-11.407, -2.196, 8.491], [-9.506, 1.096, 8.491], [-7.606, -2.196, 8.491], [-5.705, 1.096, 8.491], [-3.804, -2.196, 8.491], [-9.506, -5.489, 8.491], [-15.209, -2.196, 8.491], [-13.306, -3.292, 9.264], [-11.405, 0.0, 9.264], [-9.504, -3.292, 9.264], [-7.603, 0.0, 9.264], [-5.702, -3.292, 9.264], [-3.802, 0.0, 9.264], [0.0, 0.0, 9.264], [-9.504, -1.099, 10.03], [-7.601, 2.194, 10.045], [-5.706, -1.096, 10.051], [-11.404, -4.389, 10.048], [-1.904, -1.101, 10.05], [-7.607, -4.393, 10.05], [-13.309, -1.097, 10.049], [-13.298, -3.284, 11.612], [-11.412, -0.01, 11.623], [-9.51, -3.294, 11.624], [-7.615, -0.006, 11.622], [-5.73, -3.288, 11.621], [-3.811, -0.006, 11.601], [-0.006, -0.02, 11.616], [-9.511, -1.105, 12.291], [-7.596, 2.199, 12.324], [-5.714, -1.096, 12.34], [-11.409, -4.396, 12.335], [-1.915, -1.106, 12.339], [-7.618, -4.41, 12.333], [-13.329, -1.095, 12.331], [-11.405, -2.178, 13.105], [-9.497, 1.076, 13.084], [-7.635, -2.204, 13.114], [-5.711, 1.105, 13.097], [-3.816, -2.208, 13.099], [-9.513, -5.499, 13.106], [-15.216, -2.199, 13.095], [-16.904, -5.945, 15.769], [-14.695, -4.073, 15.211], [-11.083, -1.789, 15.822], [-12.971, -7.471, 15.153], [-11.404, -4.694, 15.137], [-7.988, -2.126, 15.871], [-19.309, -4.248, 15.18], [-17.122, -1.698, 15.216], [-13.867, -0.79, 15.27], [-14.244, -3.734, 18.32], [-11.957, -1.434, 18.579], [-16.853, -5.859, 18.639], [-11.222, -4.934, 18.281], [-8.872, -2.792, 18.59], [-13.753, -7.081, 18.28], [-17.453, -2.642, 18.268], [-15.035, -0.436, 18.307], [-20.067, -4.794, 18.263], [-16.475, -4.109, 21.1], [-13.941, -1.914, 21.1], [-19.01, -6.304, 21.1], [-13.308, -5.206, 21.1], [-10.773, -3.012, 21.1], [-15.842, -7.401, 21.1], [-19.643, -3.012, 21.1], [-17.109, -0.817, 21.1], [-22.178, -5.206, 21.1], [-15.024, -5.537, 23.799], [-12.489, -3.342, 23.799], [-9.955, -1.147, 23.799], [-11.856, -6.634, 23.799], [-9.321, -4.439, 23.799], [-6.787, -2.244, 23.799], [-18.192, -4.439, 23.799], [-15.657, -2.244, 23.799], [-13.123, -0.05, 23.799]]}, "work_of_adhesion_is_capped": "The calculated work to part is larger than the metal's own work of cohesion, so the work of adhesion is the latter. The work to part is the interface's, and a margin of under about 0.1 J/m² doesn't settle which would break first.", "notes_on_the_results": {"warnings": ["The first layer's atoms have moved sideways against one another by 0.7 Å in rms, so that layer has turned or rearranged under the rest of the film, and the results are for that structure. In PET-MAD this placing takes 1.11 J/m² to part, against a median of 1.10 for all 16."]}, "run_times": ["search of a film's placings with PET-MAD (99 atoms): 89 s on 16 vCPUs (AMD EPYC).", "r²SCAN+rVV10 relaxation of a slab, 5 runs (36 to 99 atoms): 27 to 308 s each on 16 vCPUs (AMD EPYC)."]}